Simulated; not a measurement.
{"formula": "C18H26N2Se2Sn", "space_group": "C2", "property": "orbital make-up of the electronic states", "method": {"name": "r²SCAN+rVV10, with Löwdin's projections of the states", "program": "our DFT code", "known_error": "In our tests on 61 crystals, our DFT code and VASP agreed within 0.05 eV on a centre and 1 point on a share nine times in ten, but another choice of orbitals often changes a share by 10 to 60% of itself, and typically moves a centre by 0.1 eV, or by 0.3 for an early metal's d and 0.7 for a metal's p."}, "notes": ["Our DFT code projects the states on free atoms' orbitals, made orthogonal by Löwdin's method, and our own script averages over energy, so counts and shares are approximate.", "A shell's centre is the mean energy of the middle 80% of its filled states, over all its element's atoms, and its marks are the means around their 10% and 90% points. Its count includes its share of the bonds, so a formally empty shell has one too.", "Energies are from the valence-band top, and states are counted down to −12 eV, or −17 for Sn 5s. A shell may have gaps between its marks, so its centre is a mean and needn't be a level. Weight in a distant band can pull a mark far out, and the centre too.", "The shares of the highest filled and the lowest empty state are means over any states that are degenerate with them. Those within 0.3 eV can differ, since a flatter band nearby can outweigh that state.", "The rest of the states lies in shells that aren't named, such as most elements' outer s, or in no orbital, as between the atoms.", "These states are calculated without spin–orbit coupling, which would split Se 4p and Sn 5p.", "The remaining notes are on the crystal's structure and ground state.", "In a crystal of molecules, the gap in r²SCAN+rVV10 was typically 35 to 45% narrower than by G₀W₀ in our tests."], "caution": "Some of these results are doubtful; see the notes after them.", "values": {"filled_shells": {"N 2p": {"electrons_per_atom": 3.6, "centre_eV": -4.44, "lower_mark_eV": -10.1, "upper_mark_eV": -1.3}, "H 1s": {"electrons_per_atom": 0.7, "centre_eV": -5.18, "lower_mark_eV": -8.6, "upper_mark_eV": -2.8}, "Sn 5s": {"electrons_per_atom": 1.3, "centre_eV": -6.11, "lower_mark_eV": -10.7, "upper_mark_eV": -3.1}, "Sn 5p": {"electrons_per_atom": 1.6, "centre_eV": -2.27, "lower_mark_eV": -7.1, "upper_mark_eV": -0.9}, "C 2p": {"electrons_per_atom": 2.9, "centre_eV": -4.92, "lower_mark_eV": -8.7, "upper_mark_eV": -2.0}, "Se 4p": {"electrons_per_atom": 4.3, "centre_eV": -1.65, "lower_mark_eV": -5.2, "upper_mark_eV": -0.1}}, "shares_within_0.3_eV_of_the_valence_band_top_percent": {"Se 4p": 64, "C 2p": 27, "N 2p": 4, "H 1s": 2, "Sn 5p": 1, "the rest": 2}, "shares_within_0.3_eV_of_the_conduction_band_bottom_percent": {"C 2p": 67, "N 2p": 21, "Se 4p": 3, "H 1s": 1, "Sn 5s": 1, "Sn 5p": 1, "the rest": 6}, "shares_of_the_highest_filled_state_percent": {"Se 4p": 70, "C 2p": 20, "N 2p": 7, "H 1s": 1, "Sn 5p": 1, "the rest": 1}, "shares_of_the_lowest_empty_state_percent": {"C 2p": 69, "N 2p": 22, "Se 4p": 1, "H 1s": 1, "Sn 5p": 1, "the rest": 6}}, "structure": {"cell": {"a": 15.084, "b": 7.145, "c": 9.988, "beta": 116.05}, "sites": [["N", "4c", 0.1777, 0.0015, 0.236], ["H", "4c", -0.0101, 0.8239, 0.3157], ["H", "4c", 0.0014, 0.295, 0.8484], ["H", "4c", 0.0497, 0.0386, 0.6401], ["H", "4c", 0.0623, 0.0286, 0.3432], ["H", "4c", 0.0662, 0.3995, 0.4404], ["H", "4c", 0.1183, 0.2761, 1.0041], ["H", "4c", 0.1104, 0.3006, 0.8237], ["H", "4c", 0.1179, 0.7284, 0.528], ["H", "4c", 0.174, 0.79, 0.9092], ["H", "4c", 0.1831, 0.1387, 0.5685], ["H", "4c", 0.2087, 1, 0.8506], ["H", "4c", 0.224, 0.9789, 0.0346], ["H", "4c", 0.2149, 0.281, 0.265], ["Sn", "2a", 0, 0.9025, 0], ["C", "4c", 0.0129, 0.975, 0.7025], ["C", "4c", 0.0721, 0.0237, 0.8665], ["C", "4c", 0.0753, 0.2351, 0.888], ["C", "4c", 0.1377, 0.428, 0.5324], ["C", "4c", 0.1753, 0.9424, 0.9197], ["C", "4c", 0.166, 0.6109, 0.5804], ["C", "4c", 0.2023, 0.2828, 0.6025], ["C", "4c", 0.2058, 0.8252, 0.2805], ["C", "4c", 0.2409, 0.1405, 0.3044], ["Se", "4c", 0.1141, 0.6357, 0.1738]], "relaxed_in": "r²SCAN+rVV10", "starting_structure": "a measured one from the Crystallography Open Database"}, "ground_state": {"method": "r²SCAN+rVV10", "program": "our DFT code", "energy_above_hull_meV_per_atom": 155, "magnetic_order": "none"}, "notes_on_the_results": {"notes": ["What a shell has below the lowest energy that is counted, as in the 2s bands of N, O and F, is left out, so its count can be short. That limit may run through a band here, so the marks and centres of N 2p may depend on it.", "The remaining notes are on the crystal's structure and ground state.", "Its volume ends 8% smaller than in the measured structure from which it began. The calculation leaves out thermal and zero-point expansion."]}, "run_times": {"this_property": ["Our DFT code, r²SCAN+rVV10 single point with density of states (49 atoms, 48 k-points, 567-point k-mesh for the density of states): 2.1 min on 16 vCPUs (AMD EPYC)."]}}